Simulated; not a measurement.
{"formula": "C10H10Br2O6", "space_group": "Cc", "property": "relaxed structure and formation energy", "method": {"name": "r²SCAN+rVV10", "program": "dft", "known_error": "On molecular and organic crystals with hydrogen in our tests, none with a Hubbard U, it put 14 formation energies 0.1 eV per atom below their measured enthalpies, and made volumes 5% too small, on average. Its competing phases and elements may have used any of our builds. Put on one zero, their energies agreed within 0.13 meV per atom in nine of ten, but about one magnetic run in fifty ended in another state."}, "notes": ["The hull is built from a list of measured and predicted phases of these elements, in the same method. Most of those were relaxed by a learned potential and then loosely by DFT, which in a few left the potential's cell as it was.", "The formation energy leaves out zero-point energy, which matters with so much hydrogen.", "The cohesive energy is relative to free atoms, and not to free molecules.", "An organic compound can lie far above the hull and still keep, since its bonds change only over high barriers.", "The groups are judged by their atoms' distances, and leave out bonds to metals.", "A label such as C1 counts that element's sites, in the structure's order.", "The formation energy is relative to graphite, H₂ molecules, O₂ molecules and solid Br₂.", "Our list of phases has no other structure of this formula, so none was compared.", "In a crystal of molecules, the gap in r²SCAN+rVV10 was typically 35 to 45% narrower than by G₀W₀ in our tests."], "values": {"formation_energy_eV_per_atom": -0.416, "energy_above_hull_meV_per_atom": 264, "cohesive_energy_eV_per_atom": 4.72, "band_gap_eV": 2.8, "gap_is_direct": true, "least_direct_gap_eV": 2.8, "density_g_per_cm3": 2.12, "volume_Å3_per_atom": 10.8, "magnetic_order": "none", "covalent_groups_of_non_metals_per_formula_unit": {"C10H10Br2O6": 1}, "dimensions_of_bonding": 0, "is_polar": true, "nearest_neighbours_Å": {"H–O": 0.98, "C–H": 1.09, "C–O": 1.21, "C–C": 1.35, "C–Br": 1.89}, "neighbours": {"C1": "3 C (2 at 1.52 and 1 at 1.53 Å) and 1 Br at 1.96 Å", "C2": "2 H at 1.09 Å (108° apart) and 2 C at 1.52 and 1.54 Å (C–C–C 111°)", "C3 and C6": "1 O at 1.22 to 1.34 Å and 2 C at 1.35 to 1.52 Å", "C4": "1 H at 1.10 Å and 3 C (1 at 1.49, 1 at 1.52 and 1 at 1.54 Å)", "C5 and C10": "2 O at 1.21 to 1.32 Å (125° apart) and 1 C at 1.52 to 1.53 Å", "C7 and C9": "3 H at 1.09 Å and 1 O at 1.45 Å", "C8": "2 C at 1.35 and 1.49 Å (125° apart) and 1 Br at 1.89 Å", "H1, H2, H3, H4, H6, H7, H8, H9 and H10": "1 C at 1.09 to 1.10 Å", "H5": "1 O at 0.98 Å, facing 1 O at 1.90 Å (O–H···O 141°)", "O1, O3 and O6": "1 C at 1.21 to 1.22 Å", "O2 and O5": "2 C at 1.32 to 1.45 Å (115° apart)", "O4": "1 H at 0.98 Å and 1 C at 1.34 Å", "Br1 and Br2": "1 C at 1.89 to 1.96 Å"}, "lowest_mixture_of_other_formulas": [{"formula": "(H3O)Br·2H2O", "space_group": "Cc", "share_of_atoms": 0.393, "formation_energy_eV_per_atom": -0.978, "structure_is_from": "the Materials Project"}, {"formula": "C", "share_of_atoms": 0.321}, {"formula": "(H3O)Br", "space_group": "R3m", "share_of_atoms": 0.179, "formation_energy_eV_per_atom": -0.827, "structure_is_from": "the Materials Project"}, {"formula": "CO2", "space_group": "Pa-3", "share_of_atoms": 0.107, "formation_energy_eV_per_atom": -1.384, "structure_is_from": "the Materials Project"}], "energy_above_that_mixture_meV_per_atom": 264}, "structure": {"cell": {"a": 16.259, "b": 6.192, "c": 13.27, "beta": 115.12}, "sites": [["C", "4a", 0, 0.0171, 0], ["C", "4a", 0.0267, 0.123, 0.4248], ["C", "4a", 0.0811, 0.1376, 0.0858], ["C", "4a", 0.1024, 0.2824, 0.4927], ["C", "4a", 0.1417, 0.3768, 0.417], ["C", "4a", 0.1674, 0.0172, 0.1328], ["C", "4a", 0.1682, 0.3121, 0.8356], ["C", "4a", 0.1759, 0.1753, 0.5902], ["C", "4a", 0.3583, 0.1173, 0.0632], ["C", "4a", 0.4576, 0.3928, 0.0662], ["H", "4a", 0.0498, 0.0184, 0.3758], ["H", "4a", 0.0742, 0.4153, 0.5227], ["H", "4a", 0.1307, 0.372, 0.7512], ["H", "4a", 0.1587, 0.1395, 0.8402], ["H", "4a", 0.2095, 0.2183, 0.2515], ["H", "4a", 0.2399, 0.3523, 0.8654], ["H", "4a", 0.3086, 0.0153, 0.0002], ["H", "4a", 0.3271, 0.2205, 0.1037], ["H", "4a", 0.4116, 0.0195, 0.125], ["H", "4a", 0.4676, 0.2873, 0.8675], ["O", "4a", 0.0765, 0.3152, 0.1221], ["O", "4a", 0.132, 0.4108, 0.9072], ["O", "4a", 0.1776, 0.2667, 0.3714], ["O", "4a", 0.235, 0.1059, 0.221], ["O", "4a", 0.3975, 0.2481, 0.0041], ["O", "4a", 0.4788, 0.424, 0.1641], ["Br", "4a", 0.2849, 0.3329, 0.661], ["Br", "4a", 0.4084, 0.2756, 0.4057]], "relaxed_in": "r²SCAN+rVV10", "before_relaxation": {"source": "a measured one from the Crystallography Open Database", "space_group": "Cc", "cell": {"a": 16.458, "b": 6.399, "c": 13.491, "beta": 115.27}, "sites": [["C", "4a", 0, 0.0133, 0], ["C", "4a", 0.0266, 0.1214, 0.4265], ["C", "4a", 0.0824, 0.1315, 0.0834], ["C", "4a", 0.1034, 0.2751, 0.4923], ["C", "4a", 0.1401, 0.3626, 0.4166], ["C", "4a", 0.1661, 0.0144, 0.1311], ["C", "4a", 0.1666, 0.3368, 0.8355], ["C", "4a", 0.1746, 0.1696, 0.5884], ["C", "4a", 0.3662, 0.128, 0.0691], ["C", "4a", 0.4617, 0.3925, 0.0677], ["H", "4a", 0.0457, 0.0322, 0.3823], ["H", "4a", 0.0785, 0.39, 0.5187], ["H", "4a", 0.1366, 0.3931, 0.7629], ["H", "4a", 0.1572, 0.1885, 0.8333], ["H", "4a", 0.2169, 0.2139, 0.2325], ["H", "4a", 0.2298, 0.3652, 0.8639], ["H", "4a", 0.325, 0.0279, 0.0207], ["H", "4a", 0.3348, 0.2186, 0.0979], ["H", "4a", 0.4133, 0.0569, 0.1284], ["H", "4a", 0.4747, 0.2998, 0.8773], ["O", "4a", 0.0775, 0.3056, 0.1166], ["O", "4a", 0.131, 0.4323, 0.9055], ["O", "4a", 0.176, 0.2562, 0.3728], ["O", "4a", 0.2336, 0.1017, 0.2183], ["O", "4a", 0.4044, 0.2513, 0.0095], ["O", "4a", 0.4799, 0.4353, 0.1621], ["Br", "4a", 0.2829, 0.3213, 0.659], ["Br", "4a", 0.4098, 0.2875, 0.4078]]}}, "measured": ["Measured at an unlisted temperature: a = 16.458 Å, b = 6.399 Å, c = 13.491 Å and β = 115.27° (Journal of Organic Chemistry, 2011; COD 4026258). The relaxed volume is 5.8% smaller. In the measured cell, the relaxed fractional coordinates put every atom but H within 0.17 Å of its measured place, and every H within 0.33 Å. A measured place of H is often rough, above all where it was found with X-rays, which hardly see H and put it too near the atom that it is bonded to."], "notes_on_the_results": {"notes": ["DFT reaches this structure both by itself and after a learned potential has taken the relaxation's first steps. No distortion of lower symmetry was looked for, except any that an order of spins or orbitals brings, so the crystal may be unstable against one.", "Its volume ends 6% smaller than in the measured structure from which it began. The calculation leaves out thermal and zero-point expansion.", "The strongest bonds, judged by their lengths, form separate C₁₀H₁₀O₆Br₂ groups, and the shortest contact between those is H–O at 1.90 Å. Between atoms other than H it is O–O at 2.72 Å.", "No moments survive from a start with parallel spins.", "The band gap is direct, at the zone-boundary point k = (1, 0, 0). The conduction bands are as low at Γ, to within 0.01 eV. Here k is in the reciprocal axes of the conventional cell."]}, "run_times": {"relaxation_and_ground_state": ["The learned potential PET-MAD, first guess at the structure, which DFT may not use (56 atoms): 40 s on 4 vCPUs (Intel Xeon).", "r²SCAN+rVV10 single point, 2 runs (56 atoms, 24 k-points, spin-polarised): 24 to 31 s each on 16 vCPUs (Intel Xeon).", "r²SCAN+rVV10 relaxation, 3 runs (56 atoms): from 24 s (12 k-points, 13 steps) to 88 s (24 k-points, 14 steps) on 16 vCPUs, summing to 2.5 min.", "r²SCAN+rVV10 single point with band energies, 2 runs (56 atoms, 24 k-points): 24 s (bands at 31 k-points) and 33 s (bands at 61 k-points) on 16 vCPUs (Intel Xeon).", "Together these used 73 vCPU-minutes."]}}